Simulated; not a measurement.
{"formula": "Y8Ni2S", "space_group": "C2/m", "property": "orbital make-up of the electronic states", "method": {"name": "r²SCAN, with Löwdin's projections of the states", "program": "our DFT code", "known_error": "In our tests on 61 crystals, our DFT code and VASP agreed within 0.05 eV on a centre and 1 point on a share nine times in ten, but another choice of orbitals often changes a share by 10 to 60% of itself, and typically moves a centre by 0.1 eV, or by 0.3 for an early metal's d and 0.7 for a metal's p."}, "notes": ["Our DFT code projects the states on free atoms' orbitals, made orthogonal by Löwdin's method, and our own script averages over energy, so counts and shares are approximate.", "A shell's centre is the mean energy of the middle 80% of its filled states, over all its element's atoms, and its marks are the means around their 10% and 90% points. Its count includes its share of the bonds, so a formally empty shell has one too.", "Energies are from the Fermi level, and states are counted down to −12 eV, or −17 for Y 4d and S 3p. A shell may have gaps between its marks, so its centre is a mean and needn't be a level. Weight in a distant band can pull a mark far out, and the centre too.", "Densities of states are of both spins, and are converged to about 5%, except beside narrow peaks and in dips. Those at the Fermi level are averaged over about 0.1 eV, so beside a steep edge they take in its tail.", "The rest of the states lies in shells that aren't named, such as most elements' outer s, or in no orbital, as between the atoms. Most metals' empty p shells aren't projected on, so their neighbours' counts and shares take in part of that weight.", "The d shell of Y is wide enough to take in part of the neighbours' states, so its weight in the filled states and at the Fermi level can be too high.", "The remaining notes are on the crystal's structure and ground state.", "r²SCAN can give a metal moments that are too large, or that the real one lacks, and can choose the wrong order."], "caution": "The crystal's structure or ground state is in some doubt; see the notes after the results.", "values": {"filled_shells": {"Y 4d": {"electrons_per_atom": 2.1, "centre_eV": -1.33, "lower_mark_eV": -3.8, "upper_mark_eV": -0.2}, "Ni 3d": {"electrons_per_atom": 8.9, "centre_eV": -1.98, "lower_mark_eV": -2.4, "upper_mark_eV": -1.4}, "S 3p": {"electrons_per_atom": 4.6, "centre_eV": -5.04, "lower_mark_eV": -5.6, "upper_mark_eV": -3.6}}, "states_at_the_fermi_level_per_eV_per_atom": 0.73, "mean_states_per_eV_per_atom_in_ranges_from_the_fermi_level": {"−1.5 to 0 eV": 0.86, "−0.3 to 0 eV": 0.9, "0 to 0.3 eV": 0.68, "0 to 1.5 eV": 0.99}, "shares_at_the_fermi_level_percent": {"Y 4d": 77, "Ni 3d": 6, "S 3p": 1, "the rest": 17}, "states_at_the_fermi_level_per_eV_per_atom_of_its_element": {"Y 4d": 0.77, "Ni 3d": 0.23, "S 3p": 0.042}}, "structure": {"cell": {"a": 18.087, "b": 3.693, "c": 8.94, "beta": 95.87}, "sites": [["Y", "4i", 0.0971, 0, 0.5594], ["Y", "4i", 0.1543, 0, 0.9725], ["Y", "4i", 0.2812, 0, 0.6792], ["Y", "4i", 0.4838, 0, 0.7795], ["Ni", "4i", 0.3264, 0, 0.2488], ["S", "2a", 0, 0, 0]], "relaxed_in": "r²SCAN", "starting_structure": "a calculated one from the Alexandria database"}, "ground_state": {"method": "r²SCAN", "program": "our DFT code", "energy_above_hull_meV_per_atom": 38, "magnetic_order": "antiferromagnetic", "kind_of_order_is_decided_in_this_method": false}, "notes_on_the_results": {"notes": ["Within 1.5 eV of the Fermi level the density of states, per eV and atom and averaged over about 0.1 eV, is highest (1.30) at +1.20 eV. Within 1.5 eV of the Fermi level it is lowest (0.60) at the lower end of that range.", "The remaining notes are on the crystal's structure and ground state.", "The magnetic order is undecided, since the lowest states are too close to rank with confidence.", "Against the structure on which the magnetic orders were first compared, the lowest one's relaxation shifts atoms by up to 0.06 Å."]}, "run_times": {"this_property": ["Our DFT code, r²SCAN single point with density of states (11 atoms, 400 k-points, 2,592-point k-mesh for the density of states, spin-polarised): 18 min on 16 vCPUs (AMD EPYC)."]}}